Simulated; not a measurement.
{"material": "amorphous SiO₂/largely crystalline HfO₂ with an oxide layer of 75% Be and 25% Tb", "family": "dipole layers between amorphous silica and largely crystalline hafnia", "design": {"dopant": "Be", "codopant": "Tb", "share": 25}, "added_cations_1e14_per_cm2": {"Be": 5.44, "Tb": 1.81}, "method": "Learned potentials made this structure. NEP89 quenched the two films, and PET-MAD relaxed them, and then, with every mass set to 25 u, melted the middle of the stack at 5000 K, held it at 3200 K for 4.5 ps, cooled it to 1400 K in 9 ps and then to 100 K, and relaxed it. r²SCAN in our DFT code at 500 eV (PAW, Γ point, dipole correction) then relaxed it for up to 12 steps, towards 0.12 eV/Å. Atoms tagged 0 stayed where the potentials put them, and those tagged 2 moved as one body. The undoped stacks' and crystalline oxides' values were calculated beforehand in our DFT code, with the same PAW files. A threshold shift is the vacuum step of a blank, which is the same stack with a layer of HfO₂, less this stack's. The learned potential is poor for open 4f shells, so it melted Y in place of Tb, and only the DFT relaxation tells the two apart. There Tb is trivalent, with its 4f electrons held in the core, so their levels are left out of the gap.", "check_against_measurements": "This method missed its check: for six elements, differences between mean shifts were 0.32 V off, where 0.25 was allowed and predicting no change gives 0.44. That supports a large change's direction, and not its size. The other quantities are unchecked. No measured shift was compared for Be. No measured shift was compared for Tb.", "limits": "There is no silicon channel, gate metal or fixed charge, and the layer was put at the interface by hand. The potentials have no explicit long-range electrostatics. PET-MAD's energies favour large dipoles more than r²SCAN's do, so it probably exaggerates differences between layers. The slab's free faces can set its gap. The melt's height is fixed by an assumed volume for each oxide, which the added thickness mostly repeats.", "note": "This is one small glass. Its step scatters from glass to glass by 0.6 to 1.2 V, depending on the layer, so only the mean of many is a prediction. A state's shares are as our DFT code divides it among the atoms, and another division would give other shares.", "caution": "Some of these results are doubtful; see the notes after them.", "zero_of_the_shifts": "The blank only adds HfO₂ to HfO₂, which should shift nothing, yet its vacuum step lies 0.26 ± 0.05 V from that of the stack with no layer, for an unknown cause. So the zero of these shifts is unsure by about that much, and those from the blank were mostly more negative than the measured ones. This layer's mean shift is negative from the blank and positive from the stack with no layer, so the calculation doesn't show which way it moves a threshold.", "threshold_shift_of_all_cells_V": {"mean": -0.131, "standard_error": 0.073, "cells": 128, "mean_from_the_stack_with_no_layer": 0.133}, "r2SCAN": {"vacuum_step_hafnia_less_silica_eV": -0.548, "slab_gap_eV": 4.062, "highest_filled_state_shares": {"O": 0.94, "Si": 0.0, "Hf": 0.05, "Be": 0.01, "Tb": 0.0}, "lowest_empty_state_shares": {"O": 0.38, "Si": 0.0, "Hf": 0.62, "Be": 0.0, "Tb": 0.01}, "threshold_shift_V": -1.281, "largest_force_left_eV_per_angstrom": 0.094, "dopants": {"Be": {"effective_coordination_number": 3.23, "oxygen_bond_angstrom": 1.574, "share_of_its_oxygens_on_Si": 0.38, "share_of_its_oxygens_on_Hf": 0.69}, "Tb": {"effective_coordination_number": 5.38, "oxygen_bond_angstrom": 2.271, "share_of_its_oxygens_on_Si": 0.5, "share_of_its_oxygens_on_Hf": 0.83}}, "Si_O_Si_bridges": 41, "oxygens_on_one_Si": 13, "O_O_bonds": 0}, "structure_from_the_learned_potentials": {"cell_angstrom": [10.5, 10.5, 28.0], "elements": "O O Si O O Si O O O O Si Si O Si O O Si Si Si O Si O O O Si Si O O O O Si Si O O O O Si O O O O O Si O Si Si O Si O O O O Si O O O O O O O O Si O Si Si Si O O Si O O O O O Hf O O O O O O Hf Hf Hf Hf O Hf Hf O O O O O O O Hf O Hf O O O O O O Hf O Hf Hf O O Hf O Hf O O O O O Hf Hf Hf O O Hf O O O Hf O O O Hf Hf O O Hf O O O O Hf Hf O O Be O O O Be Be Tb O Be Be O Tb O O O Be O", "tags": "10011100110111100111001010010100011010000001010000110001011001111111010121122121211112211111222221211221122211222122111111112222111221221211222211111111111111111", "positions_angstrom": [[8.068, 5.089, 13.65], [4.109, 6.675, 7.416], [1.584, 4.051, 7.939], [10.107, 0.327, 12.412], [6.725, 4.54, 11.241], [1.465, 5.564, 10.781], [2.352, 7.379, 5.662], [8.678, 5.124, 7.556], [2.858, 1.597, 9.895], [8.85, 3.402, 9.624], [1.629, 8.667, 6.383], [7.45, 4.014, 12.564], [9.335, 4.24, 16.642], [1.63, 8.526, 9.629], [7.166, 0.737, 12.063], [1.655, 8.47, 8.009], [7.398, 9.168, 8.472], [4.989, 8.621, 13.426], [10.137, 9.232, 11.989], [4.512, 5.766, 11.147], [3.836, 0.393, 6.241], [2.869, 3.189, 7.471], [6.751, 5.618, 18.327], [0.127, 3.354, 7.775], [3.76, 5.9, 12.624], [7.943, 5.652, 6.192], [7.91, 9.407, 5.372], [1.716, 6.936, 9.992], [6.96, 10.434, 7.552], [2.924, 9.496, 9.887], [5.672, 6.67, 7.836], [6.789, 10.482, 5.931], [5.194, 10.15, 5.691], [0.324, 9.056, 10.49], [5.712, 9.073, 12.043], [5.534, 3.272, 6.597], [0.232, 8.314, 14.562], [0.074, 8.82, 5.895], [6.182, 8.06, 8.531], [6.534, 6.389, 6.504], [7.602, 4.289, 5.32], [2.514, 9.981, 5.989], [3.943, 3.288, 6.241], [5.196, 0.324, 10.192], [9.007, 8.393, 6.098], [6.416, 10.192, 11.096], [3.984, 0.674, 7.846], [2.973, 6.073, 6.41], [8.116, 2.613, 7.222], [3.692, 1.853, 5.487], [10.452, 5.03, 10.891], [2.085, 4.296, 9.624], [9.042, 3.619, 8.07], [3.614, 4.779, 5.587], [7.008, 1.477, 5.287], [3.967, 7.459, 13.012], [8.846, 6.849, 5.545], [2.18, 5.684, 12.199], [8.665, 8.83, 12.546], [8.65, 8.45, 7.696], [5.913, 5.393, 8.804], [3.769, 0.329, 9.435], [0.493, 2.435, 11.019], [9.825, 3.484, 10.926], [3.22, 3.088, 10.341], [5.47, 4.82, 10.261], [6.584, 3.086, 13.601], [4.675, 3.492, 9.764], [7.038, 2.917, 6.056], [7.532, 9.636, 10.005], [1.665, 5.462, 7.161], [4.194, 1.902, 13.975], [0.546, 5.932, 22.707], [1.338, 9.091, 15.467], [3.204, 4.095, 18.369], [8.186, 7.673, 20.698], [5.466, 0.677, 20.893], [0.909, 7.725, 17.567], [8.23, 2.421, 22.653], [6.097, 8.134, 17.699], [0.54, 2.432, 22.712], [8.309, 0.305, 13.672], [7.755, 7.382, 18.596], [4.307, 7.722, 18.422], [5.539, 9.852, 16.073], [0.539, 9.434, 22.713], [6.938, 4.172, 22.28], [10.169, 9.472, 17.173], [9.054, 9.341, 18.9], [9.4, 9.275, 15.036], [6.179, 8.279, 14.552], [6.948, 2.384, 19.177], [8.186, 4.17, 20.695], [8.23, 9.418, 22.659], [5.465, 4.177, 20.89], [1.688, 7.683, 22.284], [0.215, 0.68, 20.896], [0.332, 2.677, 17.181], [2.936, 7.688, 20.697], [2.007, 1.258, 12.893], [4.163, 9.562, 19.132], [8.186, 0.669, 20.7], [5.465, 7.68, 20.892], [9.494, 2.594, 18.995], [10.456, 6.074, 17.14], [0.213, 7.682, 20.897], [4.35, 2.428, 21.179], [6.936, 7.673, 22.283], [6.868, 3.401, 16.904], [3.995, 5.852, 19.086], [1.686, 0.682, 22.287], [8.235, 5.917, 22.653], [9.601, 2.427, 21.182], [8.741, 7.487, 16.898], [5.789, 2.426, 22.707], [2.981, 9.434, 22.658], [6.911, 0.064, 17.297], [4.21, 2.461, 19.036], [7.95, 3.954, 18.624], [8.065, 0.885, 18.607], [7.884, 3.581, 15.253], [6.409, 5.472, 15.59], [4.191, 9.664, 14.339], [3.113, 0.763, 18.506], [2.937, 4.18, 20.694], [2.986, 5.932, 22.648], [2.984, 2.435, 22.656], [9.603, 5.926, 21.181], [3.509, 8.178, 16.77], [10.37, 6.804, 15.066], [9.344, 5.903, 18.935], [9.599, 9.429, 21.185], [6.935, 0.672, 22.284], [4.051, 0.526, 16.723], [5.793, 5.926, 22.704], [4.353, 5.929, 21.176], [1.568, 10.092, 17.736], [0.215, 4.177, 20.896], [1.366, 4.699, 17.507], [1.838, 2.372, 18.431], [1.691, 4.18, 22.282], [4.349, 9.43, 21.183], [5.788, 9.425, 22.711], [2.936, 0.686, 20.701], [4.847, 5.059, 15.272], [8.79, 3.234, 12.128], [1.304, 2.137, 15.681], [8.817, 1.945, 14.693], [3.181, 2.258, 12.903], [6.005, 4.84, 17.019], [2.58, 0.602, 14.869], [6.476, 0.567, 14.666], [5.674, 1.779, 13.964], [0.75, 1.383, 12.098], [9.647, 0.884, 17.206], [7.885, 7.003, 14.765], [4.407, 4.586, 16.77], [0.657, 8.424, 13.008], [3.229, 3.362, 11.876], [2.052, 8.662, 16.883], [4.238, 5.089, 13.901]]}, "structure_after_r2SCAN": {"cell_angstrom": [10.5, 10.5, 28.0], "elements": "O O Si O O Si O O O O Si Si O Si O O Si Si Si O Si O O O Si Si O O O O Si Si O O O O Si O O O O O Si O Si Si O Si O O O O Si O O O O O O O O Si O Si Si Si O O Si O O O O O Hf O O O O O O Hf Hf Hf Hf O Hf Hf O O O O O O O Hf O Hf O O O O O O Hf O Hf Hf O O Hf O Hf O O O O O Hf Hf Hf O O Hf O O O Hf O O O Hf Hf O O Hf O O O O Hf Hf O O Be O O O Be Be Tb O Be Be O Tb O O O Be O", "tags": "10011100110111100111001010010100011010000001010000110001011001111111010121122121211112211111222221211221122211222122111111112222111221221211222211111111111111111", "positions_angstrom": [[8.117, 5.089, 13.49], [4.109, 6.675, 7.416], [1.584, 4.051, 7.939], [10.143, 0.306, 12.323], [6.714, 4.438, 11.166], [1.466, 5.565, 10.789], [2.352, 7.379, 5.662], [8.678, 5.124, 7.556], [2.835, 1.58, 9.867], [8.869, 3.399, 9.62], [1.629, 8.667, 6.383], [7.466, 3.964, 12.487], [9.488, 4.223, 16.491], [1.644, 8.52, 9.617], [7.179, 0.733, 12.031], [1.655, 8.47, 8.009], [7.398, 9.168, 8.472], [5.049, 8.588, 13.335], [10.146, 9.219, 11.887], [4.514, 5.742, 11.093], [3.836, 0.393, 6.241], [2.869, 3.189, 7.471], [6.916, 5.56, 18.196], [0.127, 3.354, 7.775], [3.792, 5.885, 12.577], [7.943, 5.652, 6.192], [7.91, 9.407, 5.372], [1.725, 6.934, 10.0], [6.96, 10.434, 7.552], [2.943, 9.48, 9.88], [5.672, 6.67, 7.836], [6.789, 10.482, 5.931], [5.194, 10.15, 5.691], [0.299, 9.069, 10.375], [5.756, 9.02, 11.94], [5.534, 3.272, 6.597], [0.365, 8.252, 14.399], [0.074, 8.82, 5.895], [6.182, 8.06, 8.531], [6.534, 6.389, 6.504], [7.602, 4.289, 5.32], [2.514, 9.981, 5.989], [3.943, 3.288, 6.241], [5.204, 0.339, 10.178], [9.007, 8.393, 6.098], [6.434, 10.198, 11.059], [3.984, 0.674, 7.846], [2.973, 6.073, 6.41], [8.116, 2.613, 7.222], [3.692, 1.853, 5.487], [10.456, 5.023, 10.898], [2.081, 4.298, 9.612], [9.042, 3.619, 8.07], [3.614, 4.779, 5.587], [7.008, 1.477, 5.287], [3.991, 7.449, 12.94], [8.846, 6.849, 5.545], [2.2, 5.663, 12.196], [8.694, 8.79, 12.47], [8.65, 8.45, 7.696], [5.913, 5.393, 8.804], [3.771, 0.324, 9.433], [0.54, 2.44, 10.993], [9.853, 3.466, 10.915], [3.201, 3.068, 10.311], [5.455, 4.773, 10.222], [6.638, 3.059, 13.562], [4.644, 3.466, 9.703], [7.038, 2.917, 6.056], [7.566, 9.654, 9.985], [1.665, 5.462, 7.161], [4.267, 1.879, 13.875], [0.718, 5.871, 22.542], [1.493, 9.009, 15.272], [3.356, 4.04, 18.225], [8.358, 7.612, 20.533], [5.638, 0.617, 20.728], [1.109, 7.674, 17.395], [8.403, 2.361, 22.488], [6.222, 8.04, 17.574], [0.713, 2.371, 22.547], [8.364, 0.28, 13.626], [7.916, 7.33, 18.446], [4.42, 7.661, 18.272], [5.636, 9.767, 15.995], [0.711, 9.374, 22.549], [7.111, 4.112, 22.115], [10.335, 9.416, 17.014], [9.246, 9.274, 18.75], [9.542, 9.223, 14.906], [6.254, 8.234, 14.433], [7.122, 2.309, 18.998], [8.359, 4.11, 20.53], [8.403, 9.358, 22.494], [5.638, 4.117, 20.725], [1.86, 7.622, 22.12], [0.388, 0.619, 20.731], [0.479, 2.659, 17.022], [3.108, 7.628, 20.533], [2.098, 1.159, 12.769], [4.33, 9.508, 18.969], [8.358, 0.609, 20.535], [5.638, 7.62, 20.727], [9.657, 2.54, 18.829], [10.62, 6.034, 16.991], [0.386, 7.622, 20.733], [4.523, 2.368, 21.014], [7.109, 7.613, 22.118], [7.01, 3.375, 16.756], [4.147, 5.794, 18.933], [1.858, 0.622, 22.123], [8.408, 5.856, 22.488], [9.774, 2.366, 21.017], [8.903, 7.441, 16.751], [5.962, 2.365, 22.542], [3.154, 9.373, 22.493], [7.106, -0.077, 17.158], [4.368, 2.408, 18.879], [8.109, 3.897, 18.477], [8.238, 0.816, 18.444], [8.027, 3.586, 15.131], [6.546, 5.461, 15.472], [4.294, 9.658, 14.236], [3.277, 0.71, 18.36], [3.109, 4.12, 20.529], [3.159, 5.872, 22.483], [3.156, 2.375, 22.491], [9.776, 5.866, 21.016], [3.705, 8.191, 16.591], [10.508, 6.747, 14.904], [9.514, 5.864, 18.779], [9.772, 9.369, 21.02], [7.107, 0.612, 22.12], [4.228, 0.537, 16.594], [5.965, 5.866, 22.539], [4.526, 5.869, 21.011], [1.761, 10.059, 17.49], [0.388, 4.117, 20.731], [1.517, 4.655, 17.382], [2.003, 2.308, 18.234], [1.863, 4.12, 22.118], [4.521, 9.369, 21.018], [5.961, 9.365, 22.546], [3.109, 0.626, 20.536], [4.995, 5.036, 15.167], [8.81, 3.166, 12.091], [1.385, 2.181, 15.471], [8.911, 1.909, 14.606], [3.231, 2.203, 12.826], [6.161, 4.813, 16.894], [2.672, 0.575, 14.802], [6.556, 0.528, 14.597], [5.745, 1.737, 13.907], [0.808, 1.348, 12.036], [9.825, 0.822, 17.052], [8.013, 7.005, 14.611], [4.564, 4.552, 16.643], [0.709, 8.383, 12.83], [3.237, 3.348, 11.842], [2.22, 8.623, 16.687], [4.329, 5.076, 13.824]]}, "notes_on_the_results": {"known_limit": "Where our DFT code holds a lanthanide's 4f shell in the core, it uses pslibrary's PAW files with an added f projector. That projector was set by agreement with VASP, so a repeat in VASP isn't wholly independent. "}, "run_times": ["melt and quench of 2 cells with the learned potential PET-MAD, 64 runs (161 atoms): 2,638 to 6,477 s each on 4 vCPUs (AMD EPYC, Intel Xeon).", "r²SCAN relaxation in our DFT code, 128 runs (161 atoms): 132 to 972 s each on 16 vCPUs (AMD EPYC, Intel Xeon).", "HSE06 single point in our DFT code, 4 runs (161 atoms): 801 to 875 s each on 16 vCPUs (AMD EPYC, Intel Xeon)."]}